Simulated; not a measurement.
{"formula": "HfFe2Al10", "space_group": "Cmcm", "property": "orbital make-up of the electronic states", "method": {"name": "r²SCAN, with Löwdin's projections of the states", "program": "our DFT code", "known_error": "In our tests on 61 crystals, our DFT code and VASP agreed within 0.05 eV on a centre and 1 point on a share nine times in ten, but another choice of orbitals often changes a share by 10 to 60% of itself, and typically moves a centre by 0.1 eV, or by 0.3 for an early metal's d and 0.7 for a metal's p."}, "notes": ["Our DFT code projects the states on free atoms' orbitals, made orthogonal by Löwdin's method, and our own script averages over energy, so counts and shares are approximate.", "A shell's centre is the mean energy of the middle 80% of its filled states, over all its element's atoms, and its marks are the means around their 10% and 90% points. Its count includes its share of the bonds, so a formally empty shell has one too.", "Energies are from the Fermi level, and states are counted down to −12 eV, or −17 for Hf 5d and Al 3p. A shell may have gaps between its marks, so its centre is a mean and needn't be a level. Weight in a distant band can pull a mark far out, and the centre too.", "Densities of states are of both spins, and are converged to about 5%, except beside narrow peaks and in dips. Those at the Fermi level are averaged over about 0.1 eV, so beside a steep edge they take in its tail.", "The rest of the states lies in shells that aren't named, such as most elements' outer s, or in no orbital, as between the atoms. Most metals' empty p shells aren't projected on, so their neighbours' counts and shares take in part of that weight.", "These states are calculated without spin–orbit coupling, which would split Hf 5d.", "The remaining notes are on the crystal's structure and ground state.", "r²SCAN puts the magnetic metals Cr, Fe and Co too low in energy beside many of their compounds, so one that has been made can seem unstable, most of all where that element is among its competing phases."], "values": {"filled_shells": {"Hf 5d": {"electrons_per_atom": 3.2, "centre_eV": -2.49, "lower_mark_eV": -6.1, "upper_mark_eV": -0.4}, "Fe 3d": {"electrons_per_atom": 7.2, "centre_eV": -1.69, "lower_mark_eV": -3.6, "upper_mark_eV": -0.6}, "Al 3p": {"electrons_per_atom": 2.2, "centre_eV": -4.31, "lower_mark_eV": -8.7, "upper_mark_eV": -1.1}}, "states_at_the_fermi_level_per_eV_per_atom": 0.23, "mean_states_per_eV_per_atom_in_ranges_from_the_fermi_level": {"−1.5 to 0 eV": 0.62, "−0.3 to 0 eV": 0.27, "0 to 0.3 eV": 0.29, "0 to 1.5 eV": 0.39}, "shares_at_the_fermi_level_percent": {"Al 3p": 33, "Fe 3d": 30, "Hf 5d": 23, "the rest": 14}, "states_at_the_fermi_level_per_eV_per_atom_of_its_element": {"Hf 5d": 0.7, "Fe 3d": 0.45, "Al 3p": 0.097}}, "structure": {"cell": {"a": 8.74, "b": 9.948, "c": 8.79}, "sites": [["Hf", "4c", 0, 0.1318, 0.25], ["Fe", "8d", 0.25, 0.25, 0], ["Al", "8e", 0.2262, 0, 0], ["Al", "8f", 0, 0.1488, 0.5956], ["Al", "8f", 0, 0.3715, 0.0459], ["Al", "8g", 0.1526, 0.6304, 0.25], ["Al", "8g", 0.2225, 0.3606, 0.25]], "relaxed_in": "r²SCAN", "starting_structure": "a calculated one from the Alexandria database"}, "ground_state": {"method": "r²SCAN", "program": "our DFT code", "energy_above_hull_meV_per_atom": 38, "magnetic_order": "none"}, "notes_on_the_results": {"notes": ["Within 1.5 eV of the Fermi level the density of states, per eV and atom and averaged over about 0.1 eV, is highest (1.14) at −1.40 eV. It stays above half of that from −2.12 to −0.88 eV, which reaches beyond those 1.5 eV. Within 1.5 eV of the Fermi level it is lowest (0.22) at −0.05 eV."]}, "run_times": {"this_property": ["Our DFT code, r²SCAN single point with density of states (26 atoms, 144 k-points, 800-point k-mesh for the density of states): 84 s on 16 vCPUs (Intel Xeon)."]}}